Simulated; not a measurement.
{"formula": "LiLuCu2F8", "space_group": "I422", "property": "relaxed structure and formation energy", "method": {"name": "r²SCAN", "program": "dft", "known_error": "On oxides and halides in our tests, it missed measured formation enthalpies by 0.07 eV per atom and volumes by 1% on average. Its competing phases and elements may have used any of our builds. Put on one zero, their energies agreed within 0.13 meV per atom in nine of ten, but about one magnetic run in fifty ended in another state."}, "notes": ["A learned potential took the relaxation's first steps, and DFT finished it. No distortion of lower symmetry was looked for, except any that an order of spins or orbitals brings, so the crystal may be unstable against one.", "The hull is built from a list of measured and predicted phases of these elements, in the same method. Most of those were relaxed by a learned potential and then loosely by DFT, which in a few left the potential's cell as it was.", "In our tests the cohesive energies of 22 transition metals missed by 0.4 eV per atom on average, and a compound carries its elements' errors in proportion.", "The formation energy is relative to bcc Li, hcp Lu (ferromagnetic in r²SCAN, unlike the real metal; the moments lower that metal by about 25 meV per Lu atom), fcc Cu and F₂ molecules.", "Our list of phases has no other structure of this formula, so none was compared.", "Its gap is called direct or indirect in the zone of the magnetic cell, which is twice as large as the crystal's primitive cell and folds its bands.", "r²SCAN can choose the wrong magnetic order, or give one to a crystal that really has none."], "caution": "Some of these results are doubtful; see the notes after them.", "values": {"formation_energy_eV_per_atom": -2.889, "energy_above_hull_meV_per_atom": 31, "cohesive_energy_eV_per_atom": 4.62, "band_gap_eV": 2.22, "gap_is_direct": false, "least_direct_gap_eV": 2.26, "density_g_per_cm3": 5.59, "volume_Å3_per_atom": 11.4, "magnetic_order": "antiferromagnetic", "kind_of_order_is_decided_in_this_method": true, "net_moment_μB_per_formula_unit": 0.0, "dimensions_of_bonding": 3, "is_polar": false, "nearest_neighbours_Å": {"Cu–F": 1.89, "Lu–F": 2.23, "Li–F": 2.28}, "neighbours": {"Li": "8 F at 2.28 Å", "Lu": "8 F at 2.23 Å", "Cu": "8 F (4 at 1.89 and 4 at 2.67 Å) [CuF₄ square]", "F": "2 Cu at 1.89 and 2.67 Å, 1 Lu at 2.23 Å and 1 Li at 2.28 Å"}, "shortest_distances_of_other_pairs_Å": {"Li–Cu": 3.63, "Lu–Cu": 3.63, "Li–Lu": 3.68, "Cu–Cu": 3.68}, "lowest_mixture_of_other_formulas": [{"formula": "CuF2", "space_group": "P2_1/c", "share_of_atoms": 0.5, "formation_energy_eV_per_atom": -1.833, "structure_is_from": "the Materials Project"}, {"formula": "LiLuF4", "space_group": "C2/c", "share_of_atoms": 0.5, "formation_energy_eV_per_atom": -4.008, "structure_is_from": "the Materials Project"}], "energy_above_that_mixture_meV_per_atom": 31}, "structure": {"cell": {"a": 5.201, "c": 10.118}, "sites": [["Li", "2a", 0, 0, 0], ["Lu", "2b", 0, 0, 0.5], ["Cu", "4d", 0, 0.5, 0.25], ["F", "16k", 0.1804, 0.3112, 0.6195]], "relaxed_in": "r²SCAN", "before_relaxation": {"source": "a calculated one, made by putting other elements into a structure from the Materials Project or the Crystallography Open Database and relaxing it with the learned potential PET-OMat", "space_group": "I422", "cell": {"a": 5.272, "c": 10.211}, "sites": [["Li", "2a", 0, 0, 0], ["Lu", "2b", 0, 0, 0.5], ["Cu", "4d", 0, 0.5, 0.25], ["F", "16k", 0.1764, 0.3089, 0.6182]]}}, "notes_on_the_results": {"notes": ["Through its 8 F, Li shares edges with 4 Lu and 8 Cu. Through its 8 F, Lu shares edges with 4 Li and 8 Cu. Through its 8 F, Cu shares edges with 4 Li, 4 Lu and 4 Cu.", "Without a U, the gap in r²SCAN of a compound with moments on an open d shell can be several times too narrow."]}, "run_times": {"relaxation_and_ground_state": ["r²SCAN single point, 14 runs: from 4 s (12 atoms, 75 k-points, light settings) to 25 s (12 atoms, 288 k-points, spin-polarised) on 4 vCPUs, summing to 2.8 min.", "r²SCAN single point (24 atoms, 144 k-points, spin-polarised): 10 s on 16 vCPUs (AMD EPYC).", "r²SCAN relaxation (12 atoms, 75 k-points, spin-polarised, 5 steps): 11 s on 4 vCPUs (AMD EPYC).", "r²SCAN single point with band energies, 2 runs (24 atoms, 144 k-points, spin-polarised): 11 s (bands at 20 k-points) and 33 s (bands at 43 k-points) on 16 vCPUs.", "Together these used 26 vCPU-minutes."]}}